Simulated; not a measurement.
{"formula": "(NH4)2Mg3(SO4)3(OH)2·2H2O", "space_group": "Cmc2_1", "property": "point defect", "of": {"defect": "interstitial Mg"}, "method": {"name": "r²SCAN+rVV10 supercell at one k-point, searched from several starting structures in PBEsol, corrected for its size, and set against HSE06's band edges", "program": "VASP 6.6.1, with our DFT code for the band edges and the permittivity, and pydefect 0.10.1 for the correction"}, "notes": ["Charges from +2 to 0 were calculated, in a supercell of 152 atoms whose images lie 9.7 Å apart. There, at one mean-value k-point, away from Γ, VASP relaxed eight defect structures with PBEsol, and then, with r²SCAN+rVV10, the best at each charge that the defect held. A relaxation stops, often at its first step in the second functional, once it is predicted to gain under 4 meV more in the first or 8 meV in the second, and that gain is counted. One that runs out of steps may have up to 50 meV left. The size correction (after Kumagai and Oba) uses a static permittivity of 5.7 to 8.6 by axis.", "Only its likeliest places were calculated, so a lower one may have been missed. Only the nearest neighbours are listed, so longer bonds may be left out.", "The remaining notes are on the crystal's structure and ground state.", "The gap in r²SCAN+rVV10 is typically 20 to 30% too narrow, by our tests."], "caution": "Some of these results are doubtful; see the notes after them.", "values": {"stable_charges": null, "transition_levels": null, "formation_energy_with_fermi_level_at_valence_band_top_eV": null, "formation_energy_with_fermi_level_in_mid_gap_eV": null}, "structure": {"cell": {"a": 17.955, "b": 7.447, "c": 9.773}, "sites": [["N", "8b", 0.1943, 0.0357, 0.0023], ["H", "4a", 0, 0.1958, 0.5068], ["H", "4a", 0, 0.473, 0.7565], ["H", "8b", 0.084, 0.1664, 0.7125], ["H", "8b", 0.1631, 0.2575, 0.7113], ["H", "8b", 0.1571, 0.0532, 0.5458], ["H", "8b", 0.219, 0.0207, 0.4177], ["H", "8b", 0.1677, 0.1528, 0.9777], ["H", "8b", 0.2354, 0.059, 0.0731], ["Mg", "4a", 0, 0.1984, 0.26], ["Mg", "8b", 0.085, 0.4602, 0.5432], ["S", "4a", 0, 0.1879, 0.939], ["S", "8b", 0.1725, 0.2994, 0.2694], ["O", "4a", 0, 0.0772, 0.8125], ["O", "4a", 0, 0.0707, 0.0606], ["O", "4a", 0, 0.3074, 0.4555], ["O", "4a", 0, 0.4531, 0.1753], ["O", "8b", 0.0672, 0.3026, 0.9363], ["O", "8b", 0.1136, 0.1605, 0.2592], ["O", "8b", 0.1189, 0.2325, 0.6549], ["O", "8b", 0.1605, 0.4091, 0.3931], ["O", "8b", 0.1711, 0.413, 0.1447], ["O", "8b", 0.2455, 0.209, 0.279]], "relaxed_in": "r²SCAN+rVV10", "starting_structure": "a measured one from the Crystallography Open Database"}, "ground_state": {"method": "r²SCAN+rVV10", "program": "our DFT code", "energy_above_hull_meV_per_atom": 0, "magnetic_order": "none"}, "notes_on_the_results": {"notes": ["The band edges are HSE06's, by our DFT code, 7.2 eV apart. Aligned by the mean electrostatic potential, HSE06's valence-band top lies 0.84 eV below r²SCAN+rVV10's, and its conduction-band bottom 0.48 eV above r²SCAN+rVV10's, whose gap is 5.91 eV with the supercell's settings. Unless it is said below, a deep level stays put while those edges move, so its depth changes by that edge's shift.", "The defect's levels aren't settled, since at a charge of +1 a run didn't finish or didn't settle.", "The study goes on without counting those runs of the defect, so none of the numbers below is settled. As the Fermi level rises through the gap, the defect's charge goes from +2 to 0. (+2/0) lies 3.45 eV above the valence-band top and 3.78 eV below the conduction-band bottom. It takes more than one electron at once (negative U), and there the charge +1 lies 0.57 eV higher with its electron self-trapped (and its self-interaction taken out).", "At a charge of +2, it has 4 O at 1.90 to 1.99 Å, and 3 H atoms have moved 0.7 to 0.9 Å away from it. At a charge of 0, it has 1 H at 1.72 Å and 3 O at 1.94 to 2.08 Å, and one H atom has moved 2.3 Å off its site.", "Formation energy, not settled: 3.43 eV with the Fermi level in mid-gap (−3.46 eV at the valence-band top and 3.43 eV at the conduction-band bottom), with a chemical potential, counted from the element at 0 K, of −3.99 eV for Mg, in equilibrium with elemental S, solid Mg(OH)₂ from the Materials Project, solid MgSO₄·H₂O from the Materials Project and solid MgSO₄·7H₂O from the Materials Project. By these energies the crystal can't form from H₂, N₂ and O₂ at 1000 K and 1 bar (−0.71 eV for H, −1.03 eV for N and −1.10 eV for O), so the growth that needs the least of those gases is taken, whether or not it is the best. Where the energy is below zero, the defect would form until it had moved the Fermi level.", "At a charge of +1 at least one starting structure didn't settle, or rearranged the whole cell, and is left out. No run was made at a negative charge, since the search stops where PBEsol shows no level of the defect's own for more electrons, so such a state isn't ruled out.", "These further numbers aren't settled. The distortion that traps the electron costs 3.21 eV, so that its light would peak at 0.81 eV."], "on_the_method": {"known_error": "This sort of defect wasn't checked systematically, but donors' levels deeper than 0.1 eV were 0.4 eV from measured ones on average, and anion vacancies' 0.6 eV; formation energies were 0.5 eV off for Schottky and Frenkel pairs, nearly all in halides, and a like calculation of neutral oxygen vacancies was 0.8 eV off."}}, "run_times": {"this_property": ["Our DFT code, r²SCAN single point, 2 runs (76 atoms): 16 s (3×3×3 k-mesh) and 31 s (72 k-points) on 16 vCPUs (AMD EPYC).", "Our DFT code, r²SCAN single point with band energies, 4 runs (76 atoms): from 21 s (3×3×3 k-mesh, bands at 10 k-points) to 41 s (3×3×3 k-mesh, bands at 34 k-points) on 16 vCPUs, summing to 2.0 min.", "Our DFT code, HSE06 single point with band energies (76 atoms, 12 k-points, bands at 1 k-point): 2.6 min on 32 vCPUs (Intel Xeon).", "Our DFT code, r²SCAN DFPT Γ-point phonons, permittivity and Born charges with their ground state (76 atoms, 3×3×3 k-mesh, further k-points of its own for the field's response): 18 min on 16 vCPUs (Intel Xeon).", "pydefect, finite-size charge corrections, 8 runs: 2 to 5 s each on 4 vCPUs, summing to 25 s.", "Its runs, timed or not, include those on the perfect crystal, and any on an element, but not those behind its hull of competing phases."]}}